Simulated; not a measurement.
{"material": "amorphous SiO₂/largely crystalline HfO₂ with an oxide layer of 75% Sn and 25% Ga", "family": "dipole layers between amorphous silica and largely crystalline hafnia", "design": {"dopant": "Sn", "codopant": "Ga", "share": 25}, "added_cations_1e14_per_cm2": {"Ga": 1.81, "Sn": 5.44}, "method": "Learned potentials made this structure. NEP89 quenched the two films, and PET-MAD relaxed them, and then, with every mass set to 25 u, melted the middle of the stack at 5000 K, held it at 3200 K for 4.5 ps, cooled it to 1400 K in 9 ps and then to 100 K, and relaxed it. r²SCAN at 500 eV (PAW, Γ point, dipole correction) then relaxed it for up to 12 steps, towards 0.12 eV/Å. Atoms tagged 0 stayed where the potentials put them, and those tagged 2 moved as one body. The undoped stacks' and crystalline oxides' values were calculated beforehand in the DFT code, with the same PAW files. A threshold shift is the vacuum step of a blank, which is the same stack with a layer of HfO₂, less this stack's.", "check_against_measurements": "This method missed its check: for six elements, differences between mean shifts were 0.32 V off, where 0.25 was allowed and predicting no change gives 0.44. That supports a large change's direction, and not its size. The other quantities are unchecked. No measured shift was compared for Ga. No measured shift was compared for Sn.", "limits": "There is no silicon channel, gate metal or fixed charge, and the layer was put at the interface by hand. The potentials have no explicit long-range electrostatics. PET-MAD's energies favour large dipoles more than r²SCAN's do, so it probably exaggerates differences between layers. The slab's free faces can set its gap. The melt's height is fixed by an assumed volume for each oxide, which the added thickness mostly repeats.", "note": "This is one small glass. Its step scatters from glass to glass by 0.6 to 1.2 V, depending on the layer, so only the mean of many is a prediction. A state's shares are as the DFT code divides it among the atoms, and another division would give other shares.", "zero_of_the_shifts": "The blank only adds HfO₂ to HfO₂, which should shift nothing, yet its vacuum step lies 0.26 ± 0.05 V from that of the stack with no layer, for an unknown cause. So the zero of these shifts is unsure by about that much, and those from the blank were mostly more negative than the measured ones.", "threshold_shift_of_all_cells_V": {"mean": 0.114, "standard_error": 0.069, "cells": 120, "mean_from_the_stack_with_no_layer": 0.375}, "r2SCAN": {"vacuum_step_hafnia_less_silica_eV": -1.623, "slab_gap_eV": 3.27, "highest_filled_state_shares": {"Si": 0.0, "O": 0.96, "Hf": 0.04, "Sn": 0.0, "Ga": 0.0}, "lowest_empty_state_shares": {"Si": 0.01, "O": 0.59, "Hf": 0.07, "Sn": 0.31, "Ga": 0.01}, "threshold_shift_V": 0.149, "largest_force_left_eV_per_angstrom": 0.08, "dopants": {"Ga": {"effective_coordination_number": 4.79, "oxygen_bond_angstrom": 1.896, "share_of_its_oxygens_on_Si": 0.2, "share_of_its_oxygens_on_Hf": 0.7}, "Sn": {"effective_coordination_number": 4.79, "oxygen_bond_angstrom": 2.018, "share_of_its_oxygens_on_Si": 0.21, "share_of_its_oxygens_on_Hf": 0.67}}, "Si_O_Si_bridges": 45, "oxygens_on_one_Si": 6, "O_O_bonds": 0}, "structure_from_the_learned_potentials": {"cell_angstrom": [10.5, 10.5, 29.0], "elements": "Si Si O O O O O Si O O Si O O O Si O O O Si O O Si Si O O O O Si O O O O Si O Si O Si O Si O O O O O Si O Si Si Si O O Si Si O O O O O O Si O O O O O Si O Si Si O Si O O O O Hf O Hf Hf Hf O O O O O O Hf Hf Hf O O O Hf Hf Hf O O O O O Hf O O O O Hf Hf O O Hf O Hf O O O Hf Hf O O O Hf Hf O O Hf O Hf Hf O Hf O Hf O O O O O O O O O O O O Sn O O O O Sn O O O Sn Ga O O Ga Sn Sn O O Sn O O O O", "tags": "00011101010000001100100100011011000111101101111110000000010110110001011022212212211211211212211211212222111122221212121212111122212211111111222211111111111111111111111", "positions_angstrom": [[7.484, 8.54, 6.175], [7.099, 0.85, 6.164], [1.597, 6.34, 5.833], [3.169, 10.439, 12.602], [5.594, 4.332, 12.173], [8.287, 10.432, 11.477], [4.735, 9.194, 8.842], [9.702, 10.01, 10.7], [6.748, 2.186, 5.297], [0.277, 0.688, 10.968], [2.865, 2.581, 6.3], [6.34, 3.605, 7.408], [8.898, 7.745, 6.222], [1.711, 3.65, 5.863], [1.023, 4.974, 6.474], [5.766, 0.5, 7.063], [1.176, 6.176, 14.949], [8.065, 4.745, 11.845], [5.43, 6.338, 5.939], [4.28, 2.982, 5.66], [7.126, 2.412, 11.003], [6.027, 9.98, 8.314], [9.657, 0.68, 7.994], [9.985, 3.051, 11.46], [5.428, 6.012, 7.554], [2.886, 7.628, 7.79], [1.308, 4.886, 8.076], [4.036, 3.915, 12.004], [1.488, 6.591, 10.324], [9.919, 5.189, 6.283], [6.694, 0.331, 9.484], [10.332, 5.507, 12.703], [6.574, 5.019, 8.191], [10.076, 2.051, 8.788], [5.82, 3.424, 5.867], [1.638, 2.789, 10.098], [6.955, 0.795, 10.993], [3.908, 2.391, 12.543], [1.476, 8.025, 11.123], [6.456, 7.503, 5.509], [3.76, 1.239, 10.214], [9.955, 5.119, 10.03], [7.07, 8.876, 7.723], [1.963, 7.924, 12.65], [6.808, 4.006, 11.175], [6.529, 4.718, 9.748], [9.628, 4.626, 11.529], [4.109, 0.964, 11.815], [10.18, 5.875, 14.269], [3.097, 2.569, 7.899], [2.08, 8.963, 5.704], [1.762, 10.338, 6.534], [2.645, 7.499, 6.185], [8.332, 1.097, 7.184], [2.472, 10.2, 7.978], [7.482, 9.965, 5.363], [10.321, 6.966, 8.233], [2.501, 8.874, 10.183], [4.007, 6.961, 5.496], [0.597, 5.889, 9.183], [4.112, 0.702, 18.043], [2.395, 1.121, 5.779], [9.417, 10.012, 9.095], [3.838, 3.855, 10.35], [0.201, 0.15, 6.863], [9.241, 6.435, 7.112], [7.943, 5.784, 7.803], [0.204, 2.162, 10.313], [3.154, 8.936, 8.712], [3.352, 5.324, 16.161], [3.128, 2.607, 9.543], [5.884, 4.93, 5.211], [5.611, 4.082, 21.773], [5.613, 7.583, 21.766], [8.138, 0.589, 21.967], [0.313, 7.494, 19.613], [8.135, 7.587, 21.964], [4.354, 0.582, 23.35], [5.593, 0.859, 19.507], [9.604, 4.085, 23.362], [2.884, 7.579, 21.957], [6.164, 6.04, 15.809], [8.517, 0.35, 18.838], [0.364, 0.595, 21.768], [6.449, 4.4, 18.021], [1.595, 5.791, 19.987], [4.356, 4.08, 23.355], [5.404, 0.895, 16.17], [0.258, 0.518, 15.971], [5.644, 2.334, 23.73], [3.115, 4.867, 12.903], [0.36, 4.082, 21.779], [9.604, 7.586, 23.351], [8.074, 5.706, 18.519], [0.132, 4.017, 19.693], [3.205, 2.328, 23.784], [1.359, 9.266, 20.117], [9.404, 7.13, 17.765], [0.396, 9.337, 23.713], [4.219, 2.288, 19.995], [1.772, 9.333, 22.246], [0.362, 7.581, 21.768], [2.888, 0.585, 21.959], [3.205, 9.33, 23.771], [9.602, 2.305, 19.758], [10.436, 0.323, 19.68], [5.319, 4.035, 19.722], [6.952, 7.385, 18.232], [8.454, 5.84, 23.783], [9.608, 0.586, 23.353], [5.615, 0.592, 21.771], [1.768, 2.332, 22.258], [9.841, 9.428, 16.975], [5.644, 9.333, 23.717], [4.214, 5.827, 19.828], [7.02, 5.835, 22.255], [2.721, 2.161, 18.501], [8.136, 4.086, 21.976], [6.684, 0.99, 14.697], [3.206, 5.835, 23.781], [5.484, 7.435, 19.559], [7.023, 9.337, 22.254], [1.465, 9.314, 15.368], [1.617, 2.458, 20.143], [8.202, 9.008, 18.108], [6.803, 2.464, 20.106], [4.353, 7.58, 23.345], [1.768, 5.83, 22.258], [8.457, 9.336, 23.782], [2.912, 5.872, 18.21], [0.394, 5.837, 23.729], [7.02, 2.336, 22.26], [6.814, 9.444, 16.565], [1.09, 0.847, 18.061], [6.214, 9.382, 19.818], [6.517, 1.549, 17.78], [6.759, 5.786, 20.149], [4.348, 7.384, 17.822], [9.506, 5.759, 19.947], [4.352, 9.743, 15.41], [8.456, 2.335, 23.789], [5.644, 5.834, 23.722], [0.396, 2.332, 23.732], [2.884, 4.081, 21.973], [7.728, 9.86, 14.547], [9.137, 4.05, 17.991], [9.544, 10.483, 14.476], [4.734, 2.695, 15.765], [9.575, 4.629, 15.11], [2.948, 9.099, 13.992], [6.62, 8.348, 14.115], [1.293, 3.964, 17.93], [1.456, 7.278, 17.8], [5.454, 7.921, 15.747], [8.261, 2.135, 18.324], [9.372, 8.886, 19.814], [1.227, 2.223, 15.59], [2.922, 5.82, 14.404], [5.171, 4.456, 16.419], [0.302, 7.794, 16.208], [10.429, 8.631, 11.119], [3.874, 3.939, 18.169], [10.444, 3.482, 16.429], [5.657, 0.423, 11.885], [9.291, 1.848, 16.702], [9.499, 7.282, 14.746], [3.87, 7.396, 14.503]]}, "structure_after_r2SCAN": {"cell_angstrom": [10.5, 10.5, 29.0], "elements": "Si Si O O O O O Si O O Si O O O Si O O O Si O O Si Si O O O O Si O O O O Si O Si O Si O Si O O O O O Si O Si Si Si O O Si Si O O O O O O Si O O O O O Si O Si Si O Si O O O O Hf O Hf Hf Hf O O O O O O Hf Hf Hf O O O Hf Hf Hf O O O O O Hf O O O O Hf Hf O O Hf O Hf O O O Hf Hf O O O Hf Hf O O Hf O Hf Hf O Hf O Hf O O O O O O O O O O O O Sn O O O O Sn O O O Sn Ga O O Ga Sn Sn O O Sn O O O O", "tags": "00011101010000001100100100011011000111101101111110000000010110110001011022212212211211211212211211212222111122221212121212111122212211111111222211111111111111111111111", "positions_angstrom": [[7.484, 8.54, 6.175], [7.099, 0.85, 6.164], [1.597, 6.34, 5.833], [3.143, 10.41, 12.459], [5.616, 4.282, 12.144], [8.324, 10.338, 11.493], [4.735, 9.194, 8.842], [9.75, 9.956, 10.67], [6.748, 2.186, 5.297], [0.315, 0.635, 10.928], [2.865, 2.581, 6.3], [6.34, 3.605, 7.408], [8.898, 7.745, 6.222], [1.711, 3.65, 5.863], [1.023, 4.974, 6.474], [5.766, 0.5, 7.063], [1.399, 6.025, 14.699], [8.109, 4.676, 11.849], [5.43, 6.338, 5.939], [4.28, 2.982, 5.66], [7.149, 2.353, 11.019], [6.027, 9.98, 8.314], [9.657, 0.68, 7.994], [10.019, 2.991, 11.43], [5.428, 6.012, 7.554], [2.886, 7.628, 7.79], [1.308, 4.886, 8.076], [4.086, 3.844, 11.829], [1.484, 6.524, 10.282], [9.919, 5.189, 6.283], [6.744, 0.297, 9.486], [10.461, 5.482, 12.477], [6.574, 5.019, 8.191], [10.076, 2.051, 8.788], [5.82, 3.424, 5.867], [1.703, 2.733, 10.121], [6.978, 0.739, 11.005], [3.94, 2.337, 12.396], [1.487, 7.944, 11.073], [6.456, 7.503, 5.509], [3.804, 1.158, 10.097], [9.914, 5.038, 9.927], [7.07, 8.876, 7.723], [2.054, 7.795, 12.562], [6.849, 3.958, 11.163], [6.583, 4.689, 9.747], [9.648, 4.558, 11.435], [4.127, 0.905, 11.689], [10.371, 5.815, 14.038], [3.097, 2.569, 7.899], [2.08, 8.963, 5.704], [1.762, 10.338, 6.534], [2.645, 7.499, 6.185], [8.332, 1.097, 7.184], [2.472, 10.2, 7.978], [7.482, 9.965, 5.363], [10.321, 6.966, 8.233], [2.49, 8.84, 10.167], [4.007, 6.961, 5.496], [0.57, 5.857, 9.154], [4.635, 0.443, 17.441], [2.395, 1.121, 5.779], [9.424, 9.995, 9.082], [3.967, 3.777, 10.19], [0.201, 0.15, 6.863], [9.241, 6.435, 7.112], [7.943, 5.784, 7.803], [0.254, 2.118, 10.291], [3.154, 8.936, 8.712], [3.727, 5.084, 15.66], [3.166, 2.544, 9.495], [5.884, 4.93, 5.211], [6.103, 3.778, 21.193], [6.105, 7.278, 21.186], [8.63, 0.285, 21.387], [0.727, 7.206, 19.1], [8.627, 7.283, 21.384], [4.846, 0.278, 22.77], [6.116, 0.571, 18.886], [10.096, 3.781, 22.782], [3.376, 7.275, 21.377], [6.553, 5.805, 15.155], [8.82, 0.092, 18.424], [0.856, 0.291, 21.188], [6.869, 4.197, 17.404], [2.046, 5.495, 19.462], [4.848, 3.776, 22.775], [5.938, 0.711, 15.554], [0.705, 0.349, 15.494], [6.136, 2.03, 23.15], [3.049, 4.802, 12.549], [0.852, 3.778, 21.199], [10.096, 7.281, 22.771], [8.525, 5.439, 17.964], [0.602, 3.725, 19.152], [3.697, 2.024, 23.204], [1.813, 8.984, 19.537], [9.829, 6.93, 17.288], [0.888, 9.033, 23.133], [4.749, 1.98, 19.421], [2.264, 9.029, 21.666], [0.854, 7.277, 21.188], [3.38, 0.281, 21.379], [3.697, 9.026, 23.191], [10.145, 1.967, 19.231], [10.871, -0.008, 19.089], [5.792, 3.751, 19.14], [7.364, 7.083, 17.65], [8.946, 5.536, 23.203], [10.1, 0.282, 22.773], [6.107, 0.288, 21.191], [2.26, 2.028, 21.678], [10.317, 9.324, 16.695], [6.136, 9.029, 23.137], [4.668, 5.491, 19.309], [7.512, 5.531, 21.675], [3.23, 1.88, 17.95], [8.628, 3.782, 21.396], [7.276, 0.743, 14.146], [3.698, 5.531, 23.201], [5.908, 7.121, 18.984], [7.515, 9.033, 21.674], [1.954, 9.138, 15.136], [2.161, 2.25, 19.576], [8.553, 8.766, 17.647], [7.331, 2.214, 19.482], [4.845, 7.276, 22.765], [2.26, 5.526, 21.678], [8.949, 9.032, 23.202], [3.33, 5.593, 17.716], [0.887, 5.533, 23.149], [7.512, 2.032, 21.68], [7.35, 9.123, 15.936], [1.599, 0.641, 17.51], [6.684, 9.069, 19.173], [6.999, 1.32, 17.163], [7.227, 5.474, 19.572], [4.732, 7.091, 17.338], [9.96, 5.473, 19.398], [4.872, 9.531, 14.865], [8.948, 2.031, 23.209], [6.136, 5.53, 23.142], [0.888, 2.028, 23.152], [3.377, 3.777, 21.393], [8.247, 9.565, 13.918], [9.546, 3.728, 17.549], [10.077, 10.141, 14.009], [5.253, 2.489, 15.123], [9.774, 4.558, 14.87], [3.304, 8.928, 13.68], [7.059, 8.126, 13.421], [1.712, 3.75, 17.366], [1.892, 7.02, 17.346], [5.97, 7.697, 15.07], [8.708, 1.883, 17.873], [9.789, 8.616, 19.327], [1.563, 2.081, 14.98], [3.126, 5.737, 14.047], [5.568, 4.252, 15.837], [0.708, 7.692, 15.865], [10.447, 8.568, 11.102], [4.335, 3.65, 17.585], [10.818, 3.278, 15.926], [5.651, 0.33, 11.83], [9.722, 1.598, 16.225], [9.774, 7.26, 14.474], [4.248, 7.199, 13.997]]}, "run_times": ["melt and quench of 2 cells with the learned potential PET-MAD, 64 runs (167 atoms): 2,105 to 6,058 s each on 4 vCPUs (AMD EPYC, Intel Xeon).", "r²SCAN relaxation, 128 runs (167 atoms): 113 to 1,350 s each on 16 vCPUs (AMD EPYC, Intel Xeon).", "HSE06 single point, 4 runs (167 atoms): 551 to 1,048 s each on 16 vCPUs (Intel Xeon)."]}